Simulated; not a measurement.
{"series": "A metal's adatom takes a ligand from the terrace and desorbs (the metal and its face: Rh on Rh(111); the element that it takes: Cl; the atoms of that element that it already has: 1; its other ligands, which are O atoms: 0)", "what_changes": "the atoms of that element on the cell's terrace", "about": "These values are gathered from the members' own records, and the series may have further members that aren't given here. A pair of members is compared in the methods that have both. The methods disagree on it if two put it in opposite orders, each by more than any stated margin, and it's otherwise too close to tell if one is within that margin. Signs are counted likewise. A percentage is null where the mean size is within the margin. Agreement between methods doesn't show that they're right.", "quantities": [{"quantity": "the barrier to the ligand's uptake, from the lowest earlier minimum, in eV", "methods_and_checks": ["Plane-wave PAW DFT on slabs in the DFT code, with no zero-point terms. A learned potential proposed the structures, r²SCAN+rVV10 converged them, and any other method is a single point on those. This sort of step hasn't been checked against measurements. In a related check of 14 measured bonds of H, O, Cl and I atoms to metals, r²SCAN+rVV10 overbound by a mean 12% (28% in the four with a halogen), where RPBE erred by 5%. The methods' agreement is therefore also counted without them. Each member's path starts from just one arrangement. So a difference of several tenths of an eV, or as much as a barrier itself, may only reflect the side from which the ligand comes, or a missed path."], "members": [{"member": "1", "note": "Its own record lists a doubt. Its saddle is very loose, or another motion's. The barrier's saddle is that of the approach across the terrace, with the new bond's atoms still 4.1 Å apart. The new bond forms over another saddle than the barrier's, which r²SCAN+rVV10 puts at +0.10 eV from the surface before the step.", "r²SCAN+rVV10": 0.16, "rev-vdW-DF2": 0.18, "RPBE": 0.19}, {"member": "4", "note": "Its own record lists a doubt. The barrier counts from before a move of 2.2 Å to the path's start, whose own saddle wasn't located. Its path ends 0.26 eV above the lowest adsorbed product found.", "r²SCAN+rVV10": 0.05, "rev-vdW-DF2": 0.07, "RPBE": 0.06}, {"member": "6", "note": "Another ligand's bond also changes on the way, so the path isn't that of this uptake alone."}], "agreement": {"margin": 0.03, "rev-vdW-DF2 against r²SCAN+rVV10": {"on_each_member's_sign": {"agree": 2, "disagree": 0}, "on_each_pair's_order": {"agree": 1, "disagree": 0}, "mean_difference": 0.02, "mean_absolute_difference_as_percent_of_the_mean_size": 19.0, "mean_absolute_difference_in_changes_between_members_as_percent_of_their_mean_size": 0.0}, "RPBE against r²SCAN+rVV10": {"on_each_member's_sign": {"agree": 2, "disagree": 0}, "on_each_pair's_order": {"agree": 1, "disagree": 0}, "mean_difference": 0.02, "mean_absolute_difference_as_percent_of_the_mean_size": 19.0, "mean_absolute_difference_in_changes_between_members_as_percent_of_their_mean_size": 18.2}}}, {"quantity": "the reaction energy of the ligand's uptake, to the lowest adsorbed product found, in eV", "methods_and_checks": ["Plane-wave PAW DFT on slabs in the DFT code, with no zero-point terms. A learned potential proposed the structures, r²SCAN+rVV10 converged them, and any other method is a single point on those. This sort of step hasn't been checked against measurements. In a related check of 14 measured bonds of H, O, Cl and I atoms to metals, r²SCAN+rVV10 overbound by a mean 12% (28% in the four with a halogen), where RPBE erred by 5%. The methods' agreement is therefore also counted without them."], "members": [{"member": "1", "note": "Its own record lists a doubt.", "r²SCAN+rVV10": -0.2, "RPBE": -0.29}, {"member": "4", "note": "Its own record lists a doubt.", "r²SCAN+rVV10": -0.52, "rev-vdW-DF2": -0.47, "RPBE": -0.54}, {"member": "6", "note": "Its own record lists a doubt.", "r²SCAN+rVV10": -0.97, "rev-vdW-DF2": -0.87, "RPBE": -0.62}]}, {"quantity": "the desorption energy of the lowest adsorbed product found, in eV", "methods_and_checks": ["Plane-wave PAW DFT on slabs in the DFT code, with no zero-point terms. A learned potential proposed the structures, r²SCAN+rVV10 converged them, and any other method is a single point on those. This sort of step hasn't been checked against measurements. In a related check of 14 measured bonds of H, O, Cl and I atoms to metals, r²SCAN+rVV10 overbound by a mean 12% (28% in the four with a halogen), where RPBE erred by 5%. The methods' agreement is therefore also counted without them."], "members": [{"member": "1", "note": "Its own record lists a doubt.", "r²SCAN+rVV10": 4.56, "rev-vdW-DF2": 4.36, "RPBE": 2.84}, {"member": "4", "note": "Its own record lists a doubt.", "r²SCAN+rVV10": 4.46, "rev-vdW-DF2": 4.31, "RPBE": 2.64}, {"member": "6", "note": "Its own record lists a doubt.", "r²SCAN+rVV10": 4.05, "rev-vdW-DF2": 3.95, "RPBE": 2.16}], "agreement": {"margin": 0.03, "all methods but RPBE": {"on_each_member's_sign": {"agree": 3, "disagree": 0}, "on_each_pair's_order": {"agree": 3, "disagree": 0}}, "all methods": {"on_each_member's_sign": {"agree": 3, "disagree": 0}, "on_each_pair's_order": {"agree": 3, "disagree": 0}}, "rev-vdW-DF2 against r²SCAN+rVV10": {"on_each_member's_sign": {"agree": 3, "disagree": 0}, "on_each_pair's_order": {"agree": 3, "disagree": 0}, "mean_difference": -0.15, "mean_absolute_difference_as_percent_of_the_mean_size": 3.4, "mean_absolute_difference_in_changes_between_members_as_percent_of_their_mean_size": 19.6}, "RPBE against r²SCAN+rVV10": {"on_each_member's_sign": {"agree": 3, "disagree": 0}, "on_each_pair's_order": {"agree": 3, "disagree": 0}, "mean_difference": -1.81, "mean_absolute_difference_as_percent_of_the_mean_size": 41.5, "mean_absolute_difference_in_changes_between_members_as_percent_of_their_mean_size": 33.3}}}, {"quantity": "the reaction energy, to the product in the gas, in eV", "methods_and_checks": ["Plane-wave PAW DFT on slabs in the DFT code, with no zero-point terms. A learned potential proposed the structures, r²SCAN+rVV10 converged them, and any other method is a single point on those. This sort of step hasn't been checked against measurements. In a related check of 14 measured bonds of H, O, Cl and I atoms to metals, r²SCAN+rVV10 overbound by a mean 12% (28% in the four with a halogen), where RPBE erred by 5%. The methods' agreement is therefore also counted without them."], "members": [{"member": "1", "note": "Its own record lists a doubt.", "r²SCAN+rVV10": 4.37, "rev-vdW-DF2": 4.19, "RPBE": 2.55}, {"member": "4", "note": "Its own record lists a doubt.", "r²SCAN+rVV10": 3.94, "rev-vdW-DF2": 3.85, "RPBE": 2.1}, {"member": "6", "note": "Its own record lists a doubt.", "r²SCAN+rVV10": 3.08, "rev-vdW-DF2": 3.08, "RPBE": 1.54}], "agreement": {"margin": 0.03, "all methods but RPBE": {"on_each_member's_sign": {"agree": 3, "disagree": 0}, "on_each_pair's_order": {"agree": 3, "disagree": 0}}, "all methods": {"on_each_member's_sign": {"agree": 3, "disagree": 0}, "on_each_pair's_order": {"agree": 3, "disagree": 0}}, "rev-vdW-DF2 against r²SCAN+rVV10": {"on_each_member's_sign": {"agree": 3, "disagree": 0}, "on_each_pair's_order": {"agree": 3, "disagree": 0}, "mean_difference": -0.09, "mean_absolute_difference_as_percent_of_the_mean_size": 2.4, "mean_absolute_difference_in_changes_between_members_as_percent_of_their_mean_size": 14.0}, "RPBE against r²SCAN+rVV10": {"on_each_member's_sign": {"agree": 3, "disagree": 0}, "on_each_pair's_order": {"agree": 3, "disagree": 0}, "mean_difference": -1.73, "mean_absolute_difference_as_percent_of_the_mean_size": 45.7, "mean_absolute_difference_in_changes_between_members_as_percent_of_their_mean_size": 23.3}}}]}